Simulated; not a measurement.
{"formula": "Cs2TlTaO4", "space_group": "Imm2", "property": "relaxed structure and formation energy", "method": {"name": "r²SCAN", "program": "our DFT code", "known_error": "On oxides and halides in our tests, it missed measured formation enthalpies by 0.07 eV per atom and volumes by 1% on average. Its competing phases and elements may have used any of our builds. Put on one zero, their energies agreed within 0.13 meV per atom in nine of ten, but about one magnetic run in fifty ended in another state."}, "notes": ["The values with spin–orbit coupling rest on a further run, with no atom moved. All the others leave it out. In our tests on six compounds, our DFT code and VASP differed by 0.01 eV per atom on average in the coupling's effect on the formation energy.", "The hull is built from a list of measured and predicted phases of these elements, in the same method. Most of those were relaxed by a learned potential and then loosely by DFT, which in a few left the potential's cell as it was.", "In our tests the cohesive energies of 22 transition metals missed by 0.4 eV per atom on average, and a compound carries its elements' errors in proportion.", "Without spin–orbit coupling, which lowers free atoms of Tl, Pb, Bi and Po, the cohesive energy is too high.", "A label such as O1 counts that element's sites, in the structure's order.", "The formation energy is relative to bcc Cs, hcp Tl, bcc Ta and O₂ molecules.", "Our list of phases has no other structure of this formula, so none was compared.", "In a wide-gap oxide of Ti, V, Nb, Ta, Mo or W, the gap in r²SCAN is typically 0 to 15% below the measured edge of absorption, by our tests.", "With spin–orbit coupling a gap in r²SCAN is usually too narrow, so it needn't be nearer the real one than the gap without."], "caution": "Some of these results are doubtful; see the notes after them.", "values": {"formation_energy_eV_per_atom": -2.235, "energy_above_hull_meV_per_atom": 5, "cohesive_energy_eV_per_atom": 5.08, "band_gap_eV": 4.11, "gap_is_direct": false, "least_direct_gap_eV": 4.45, "density_g_per_cm3": 6.05, "volume_Å3_per_atom": 24.53, "magnetic_order": "none", "formation_energy_with_spin_orbit_eV_per_atom": -2.217, "band_gap_with_spin_orbit_eV": 3.94, "least_direct_gap_with_spin_orbit_eV": 4.22, "dimensions_of_bonding": 3, "is_polar": true, "nearest_neighbours_Å": {"Ta–O": 1.84, "Tl–O": 2.39, "Cs–O": 2.92}, "neighbours": {"Cs": "7 O at 2.92 to 3.37 Å", "Tl": "4 O (2 at 2.39 and 2 at 2.93 Å, the nearest two 88° apart) [TlO₄, all to one side, with angles of 85, 88 and 166°]", "Ta": "4 O (2 at 1.84 and 2 at 1.87 Å) [TaO₄ tetrahedron]", "O1": "1 Ta at 1.87 Å, 1 Tl at 2.39 Å (Ta–O–Tl 169°) and 4 Cs (2 at 3.13 and 2 at 3.37 Å)", "O2": "1 Ta at 1.84 Å, 3 Cs (1 at 2.92 and 2 at 3.31 Å) and 1 Tl at 2.93 Å"}, "shortest_distances_of_other_pairs_Å": {"Cs–Ta": 3.81, "Cs–Tl": 3.88}, "lowest_mixture_of_other_formulas": [{"formula": "Cs8Ta6O19", "space_group": "I4/m", "share_of_atoms": 0.412, "formation_energy_eV_per_atom": -2.771, "structure_is_from": "the Materials Project"}, {"formula": "Cs3TaO4", "space_group": "Pnma", "share_of_atoms": 0.4, "formation_energy_eV_per_atom": -2.432, "structure_is_from": "Alexandria"}, {"formula": "Tl2O", "space_group": "R-3m", "share_of_atoms": 0.188, "formation_energy_eV_per_atom": -0.664, "structure_is_from": "the Materials Project"}], "energy_above_that_mixture_meV_per_atom": 5}, "structure": {"cell": {"a": 6.358, "b": 8.885, "c": 6.946}, "sites": [["Cs", "4d", 0, 0.2492, 0], ["Tl", "2a", 0, 0, 0.4584], ["Ta", "2b", 0, 0.5, 0.555], ["O", "4c", 0.2605, 0, 0.2103], ["O", "4d", 0, 0.3274, 0.4078]], "relaxed_in": "r²SCAN", "before_relaxation": {"source": "a calculated one from the Open Quantum Materials Database", "space_group": "Imm2", "cell": {"a": 6.346, "b": 8.721, "c": 6.778}, "sites": [["Cs", "4d", 0, 0.2459, 0], ["Tl", "2a", 0, 0, 0.4823], ["Ta", "2b", 0, 0.5, 0.5614], ["O", "4c", 0.2594, 0, 0.2218], ["O", "4d", 0, 0.3222, 0.41]]}}, "repeats": [{"of": "relaxation and ground state", "report": ["VASP relaxed Cs₂TlTaO₄ again in r²SCAN, from our DFT code's structure but with its own starting spins, with VASP's own PAW files and energies of the elements. Our DFT code's values are in brackets.", "It has space group Imm2, with a = 6.363 Å (6.358 Å), b = 8.883 Å (8.885 Å), c = 6.953 Å (6.946 Å), and no atom shifted by more than 0.003 Å within the cell.", "Formation energy: −2.237 eV per atom (−2.235).", "Volume: 24.56 Å³ per atom (24.53).", "Gap: 4.10 eV (4.11)."], "run_times": {"this_calculation": ["The learned potential PET-OMat, finite-difference Hessian to precondition DFT's relaxation (8 atoms): 12 s on 4 vCPUs (Intel Xeon)."]}}], "notes_on_the_results": {"notes": ["A learned potential took the relaxation's first steps, and DFT finished it. Its relaxation looked for no distortion of lower symmetry, except any that an order of spins or orbitals brings. A separate calculation of its harmonic phonons, in the same method, gave an imaginary mode. That may mean that the crystal would distort at 0 K. These values are for the structure as given.", "Through its 4 O, Tl shares corners with 4 Ta. Through its 4 O, Ta shares corners with 4 Tl. That count leaves out Cs.", "The relaxed crystal is itself among the listed phases, one from OQMD.", "No moments survive from a start with parallel spins.", "The band gap is indirect, from the zone-boundary point k = (0.5, 0.5, 0.5) to a point near k = (0.35, 0, 0). The least direct gap lies at a point near k = (0.43, 0.24, 0.03). Here k is in the reciprocal axes of the conventional cell."]}, "run_times": {"relaxation_and_ground_state": ["The learned potential PET-MAD, first guess at the structure, which DFT may not use (8 atoms): 11 s on 4 vCPUs (AMD EPYC).", "Our DFT code, r²SCAN single point, 3 runs (8 atoms): from 10 s (3×3×3 k-mesh) to 16 s (48 k-points, spin-polarised) on 4 vCPUs (Intel Xeon), summing to 41 s.", "Our DFT code, r²SCAN relaxation (8 atoms, 48 k-points, 5 steps): 22 s on 4 vCPUs (Intel Xeon).", "Our DFT code, r²SCAN single point with band energies, 4 runs (8 atoms, 48 k-points): from 10 s (bands at 17 k-points) to 30 s (bands at 72 k-points) on 4 vCPUs (Intel Xeon), summing to 71 s.", "Our DFT code, r²SCAN+SOC single point with band energies (8 atoms, 3×3×3 k-mesh, bands at 14 k-points): 20 s on 4 vCPUs (Intel Xeon).", "Our DFT code, r²SCAN+SOC single point with band energies (8 atoms, 3×3×3 k-mesh, with a search for the band edges over many further k-points): 9 s on 16 vCPUs (Intel Xeon).", "Together these used 13 vCPU-minutes."]}}